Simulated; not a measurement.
{"formula": "LiInP2Se6", "space_group": "C2", "property": "band gap", "method": {"name": "HSE06, without phonons or spin–orbit coupling, but for the values that name the coupling", "program": "dft", "known_error": "In our tests on 150 semiconductors to which it gave 1 to 4 eV, HSE06 missed the measured gap by 0.3 eV on average, and was up to about 1 eV too narrow in ionic ones."}, "notes": ["HSE06's band edges were sought on its k-mesh, at points where the ground state's bands lie at or near their edges, and where its own levels pointed to a narrower gap. So a place that symmetry doesn't fix is usually taken from those bands, and is only rough.", "Coordinates of k are in the reciprocal axes of the conventional cell."], "values": {"band_gap_eV": 2.03, "gap_type": "indirect", "valence_top_at": "near k = (0.34, 0.99, −0.38)", "conduction_bottom_at": "Γ", "least_direct_gap_eV": 2.31, "least_direct_gap_at": "near k = (0.66, 0.01, −0.56)", "band_gap_with_spin_orbit_eV": 2.01}, "structure": {"cell": {"a": 6.411, "b": 11.112, "c": 7.135, "beta": 106.91}, "sites": [["Li", "2a", 0, 0, 0], ["In", "2a", 0, 0.6656, 0], ["P", "4c", 0.053, 0.3325, 0.164], ["Se", "4c", 0.2447, 0.1682, 0.2545], ["Se", "4c", 0.2473, 0.496, 0.255], ["Se", "4c", 0.2534, 0.8338, 0.2529]], "relaxed_in": "r²SCAN+rVV10", "starting_structure": "a calculated one, made by putting other elements into a structure from the Materials Project or the Crystallography Open Database and relaxing it with the learned potential PET-OMat"}, "ground_state": {"method": "r²SCAN+rVV10", "program": "dft", "energy_above_hull_meV_per_atom": 0, "band_gap_eV": 1.55, "magnetic_order": "none"}, "notes_on_the_results": {"notes": ["The gap with spin–orbit coupling is HSE06's, less the 0.02 eV that the coupling takes from the gap in r²SCAN on this structure."]}, "run_times": {"this_property": ["HSE06 single point with band energies (10 atoms, 36 k-points, bands at 7 k-points): 16 s on 16 vCPUs (AMD EPYC).", "r²SCAN single point, 2 runs (10 atoms): 14 s (36 k-points) and 27 s (160 k-points) on 4 vCPUs (Intel Xeon).", "r²SCAN single point with band energies (10 atoms, 36 k-points, bands at 109 k-points): 26 s on 16 vCPUs (Intel Xeon).", "r²SCAN single point with band energies, 2 runs (10 atoms, 36 k-points): 18 s (bands at 54 k-points) and 26 s (bands at 51 k-points) on 4 vCPUs (Intel Xeon).", "r²SCAN+SOC single point with band energies (10 atoms, 36 k-points, with a search for the band edges over many further k-points): 45 s on 16 vCPUs (Intel Xeon).", "Together these used 29 vCPU-minutes.", "Of these, the runs added for a study of the band edges with spin–orbit coupling (methods run: r²SCAN, r²SCAN+SOC) used 25 vCPU-minutes.", "A calculation may also rest on runs that weren't added for it."]}}